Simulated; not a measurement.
{"formula": "Ni2MnTi3(PO4)6", "space_group": "R3", "property": "relaxed structure and formation energy", "method": {"name": "r²SCAN+U (U = 2.4 eV on Ni, 1.7 eV on Mn and 1.4 eV on Ti)", "program": "dft", "known_error": "On oxides and halides with a U in our tests, it missed measured formation enthalpies by 0.03 eV per atom and volumes by 1% on average. Its competing phases and elements may have used any of our builds. Put on one zero, their energies agreed within 0.13 meV per atom in nine of ten, but about one magnetic run in fifty ended in another state."}, "notes": ["A learned potential took the relaxation's first steps, and DFT finished it. No distortion of lower symmetry was looked for, except any that an order of spins or orbitals brings, so the crystal may be unstable against one.", "The hull is built from a list of measured and predicted phases of these elements, in the same method. Most of those were relaxed by a learned potential and then loosely by DFT, which in a few left the potential's cell as it was.", "The energies of the metals with a U, and of O₂, F₂ and Cl₂, each have a shift that is fitted to measured formation enthalpies.", "A label such as Ni1 counts that element's sites, in the structure's order.", "The formation energy is relative to Ni's fitted energy, Mn's fitted energy, Ti's fitted energy, black P (measured enthalpies usually start from red P or else from white P, which lies higher) and O₂'s fitted energy.", "Its gap is called direct or indirect in the zone of the magnetic cell, which is twice as large as the crystal's primitive cell and folds its bands.", "In our tests on oxides, the gap in r²SCAN with a U missed measured ones by 0.5 eV on average, and was about as often too wide as too narrow.", "r²SCAN+U can choose the wrong magnetic order, or give one to a crystal that really has none."], "structure": {"cell": {"a": 8.594, "c": 20.383}, "sites": [["Ni", "3a", 0, 0, 0.0004], ["Ni", "3a", 0, 0, 0.4994], ["Mn", "3a", 0, 0, 0.1422], ["Ti", "3a", 0, 0, 0.3519], ["Ti", "3a", 0, 0, 0.6438], ["Ti", "3a", 0, 0, 0.8553], ["P", "9b", 0.0334, 0.365, 0.9129], ["P", "9b", 0.0413, 0.672, 0.4145], ["O", "9b", 0.0047, 0.1909, 0.306], ["O", "9b", 0.0011, 0.8092, 0.8098], ["O", "9b", 0.0171, 0.1787, 0.9246], ["O", "9b", 0.0173, 0.8381, 0.4234], ["O", "9b", 0.1193, 0.4499, 0.8498], ["O", "9b", 0.1622, 0.6932, 0.7336], ["O", "9b", 0.1679, 0.7038, 0.3566], ["O", "9b", 0.1618, 0.4946, 0.244]], "relaxed_in": "r²SCAN+U (U = 2.4 eV on Ni, 1.7 eV on Mn and 1.4 eV on Ti)", "before_relaxation": {"source": "a calculated one from the Materials Project", "space_group": "R3", "cell": {"a": 8.665, "c": 20.671}, "sites": [["Ni", "3a", 0, 0, 0], ["Ni", "3a", 0, 0, 0.4992], ["Mn", "3a", 0, 0, 0.1422], ["Ti", "3a", 0, 0, 0.3517], ["Ti", "3a", 0, 0, 0.6436], ["Ti", "3a", 0, 0, 0.8545], ["P", "9b", 0.0341, 0.3653, 0.9135], ["P", "9b", 0.0409, 0.6714, 0.4142], ["O", "9b", 0.003, 0.1905, 0.3069], ["O", "9b", 0.0035, 0.8126, 0.8086], ["O", "9b", 0.0133, 0.177, 0.9248], ["O", "9b", 0.0233, 0.8409, 0.4235], ["O", "9b", 0.1237, 0.4503, 0.8515], ["O", "9b", 0.1602, 0.6877, 0.7343], ["O", "9b", 0.1629, 0.6956, 0.3558], ["O", "9b", 0.1647, 0.4918, 0.244]]}}, "values": {"formation_energy_eV_per_atom": -2.56, "energy_above_hull_meV_per_atom": 36, "band_gap_eV": 1.17, "gap_is_direct": false, "least_direct_gap_eV": 1.2, "density_g_per_cm3": 3.38, "volume_Å3_per_atom": 12.07, "magnetic_order": "antiferromagnetic", "kind_of_order_is_decided_in_this_method": true, "net_moment_μB_per_formula_unit": 0.0, "dimensions_of_bonding": 3, "is_polar": true, "nearest_neighbours_Å": {"P–O": 1.48, "Ti–O": 1.86, "Mn–O": 2.03, "Ni–O": 2.09}, "neighbours": {"Ni1": "6 O (3 at 2.09 and 3 at 2.13 Å) [NiO₆ octahedron, angles 73 to 103°]", "Ni2": "6 O (3 at 2.14 and 3 at 2.17 Å)", "Mn": "6 O (3 at 2.03 and 3 at 2.21 Å) [MnO₆ octahedron, angles 77 to 104°]", "Ti1 and Ti3": "6 O at 1.87 to 2.07 Å [TiO₆ octahedron, uneven bonds, angles 76 to 98°]", "Ti2": "6 O (3 at 1.86 and 3 at 2.00 Å) [TiO₆ octahedron, angles 79 to 97°]", "P1 and P2": "4 O at 1.48 to 1.56 Å", "O1, O2 and O7": "1 P at 1.53 to 1.55 Å and 1 Ti at 1.86 to 1.89 Å (P–O–Ti 153 to 158°)", "O3, O4 and O8": "1 P at 1.55 to 1.56 Å, 1 Ti at 2.00 to 2.07 Å and 1 Ni at 2.13 to 2.17 Å", "O5": "1 P at 1.48 Å and 1 Mn at 2.03 Å (P–O–Mn 144°)", "O6": "1 P at 1.51 Å, 1 Ni at 2.09 Å and 1 Mn at 2.21 Å"}, "shortest_distances_of_other_pairs_Å": {"Ni–Mn": 2.89, "Ni–Ti": 2.94}, "lowest_mixture_of_other_formulas": [{"formula": "MnTi4(PO4)6", "space_group": "R-3", "share_of_atoms": 0.694, "formation_energy_eV_per_atom": -2.8, "structure_is_from": "the Materials Project"}, {"formula": "Ni3(PO4)2", "space_group": "P2_1/c", "share_of_atoms": 0.232, "formation_energy_eV_per_atom": -1.996, "structure_is_from": "the Materials Project"}, {"formula": "Mn2P2O7", "space_group": "C2/m", "share_of_atoms": 0.044, "formation_energy_eV_per_atom": -2.459}, {"formula": "NiTi2O2(PO4)2", "space_group": "P2_1/c", "share_of_atoms": 0.03, "formation_energy_eV_per_atom": -2.706, "structure_is_from": "the Materials Project"}], "energy_above_that_mixture_meV_per_atom": 36}, "notes_on_the_results": {"notes": ["Through its 6 O, Ni1 shares faces with 1 Mn and 1 Ti, and corners with 6 P. Through its 6 O, Ni2 shares faces with 2 Ti, and corners with 6 P. Through its 6 O, Mn shares a face with 1 Ni, and corners with 6 P. Through its 6 O, each Ti shares a face with 1 Ni, and corners with 6 P. Through its 4 O, each P shares corners with 2 Ni, 1 Mn and 3 Ti.", "No other structure of this formula was found to lie lower.", "Occupations of the d shells' natural orbitals, out of 1 for each spin, with U = 1.7 eV on Mn and 2.4 eV on Ni and 1.4 eV on Ti: Ni1, majority 1.00 × 5 and minority 1.00 × 2, 0.99, 0.10 × 2; Ni2, majority 1.00 × 5 and minority 1.00 × 2, 0.99, 0.11 × 2; Mn, majority 1.00 × 2, 0.99 × 3 and minority 0.08 × 2, 0.03 × 2, 0.02; Ti1, 0.27 × 2, 0.18 × 2, 0.15 in both spins. Other sites are left out."]}, "run_times": {"relaxation_and_ground_state": ["The learned potential PET-OMat, first guess at the structure, which DFT may not use (36 atoms): 14 s on 4 vCPUs (AMD EPYC).", "r²SCAN+U single point, 21 runs (spin-polarised): from 9 s (36 atoms, 3×3×3 k-mesh, light settings) to 49 s (72 atoms, 16 k-points, light settings) on 16 vCPUs (AMD EPYC), summing to 9.9 min.", "r²SCAN+U relaxation (36 atoms, 3×3×3 k-mesh, spin-polarised, 7 steps): 27 s on 16 vCPUs (AMD EPYC).", "r²SCAN+U single point with band energies, 2 runs (72 atoms, 49 k-points, spin-polarised): 92 s (bands at 25 k-points) and 92 s (bands at 22 k-points) on 16 vCPUs (AMD EPYC).", "Together these used 3.6 vCPU-hours."]}}